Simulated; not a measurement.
{"formula": "C4H5EuN2O7S", "space_group": "P2_1/c", "property": "magnetic moments under pressure", "method": {"name": "r²SCAN+rVV10, from cells of slightly less and more volume with the shape and atoms relaxed, at 0 K", "program": "dft", "known_error": "In our tests of r²SCAN on three strongly magnetic metals, the net moment's fall with pressure was within 12% of the measured one in two of them, but three times too small in YFe₂, and in 29 crystals whose d ln m/d ln V was 1 or more, another meta-GGA found no magnetic order in half, and typically differed by a factor of two in the rest."}, "notes": ["Its molecules, chains or layers are only weakly bound to one another, so the modulus, and any slope per GPa, is rough.", "The remaining notes are on the crystal's structure and ground state.", "r²SCAN can make the volume of a compound of divalent Eu 5% too small. It also binds trivalent Eu too weakly, by about 0.6 eV for each Eu atom beyond its usual error, in our test against measurement."], "caution": "The crystal's structure or ground state is in some doubt; see the notes after the results.", "values": {"log_moment_slope_with_log_volume": 0.05, "hydrostatic_bulk_modulus_GPa": 35.2}, "structure": {"cell": {"a": 11.147, "b": 6.498, "c": 12.144, "beta": 107.96}, "sites": [["Eu", "4e", 0.1623, 0.1359, 0.1064], ["C", "4e", 0.2798, 0.2223, 0.8924], ["C", "4e", 0.3937, 0.2318, 0.9932], ["C", "4e", 0.4813, 0.7382, -0.0032], ["C", "4e", 0.4954, 0.2232, 0.1754], ["O", "4e", 0.0434, 0.0154, 0.2282], ["O", "4e", 0.0531, 0.6799, 0.5077], ["O", "4e", 0.1304, 0.0062, 0.6003], ["O", "4e", 0.1808, 0.1571, 0.912], ["O", "4e", 0.2005, 0.6174, 0.9419], ["O", "4e", 0.2632, 0.7029, 0.6274], ["O", "4e", 0.2869, 0.222, 0.2955], ["N", "4e", 0.3811, 0.2083, 0.1015], ["N", "4e", 0.4192, 0.7456, 0.8813], ["H", "4e", 0.0347, 0.0622, 0.8059], ["H", "4e", 0.0823, 0.5305, 0.8077], ["H", "4e", 0.325, 0.7257, 0.8455], ["H", "4e", 0.4308, 0.7166, 0.0585], ["H", "4e", 0.4799, 0.7137, 0.2321], ["S", "4e", 0.1632, 0.6748, 0.0427]], "relaxed_in": "r²SCAN+rVV10", "starting_structure": "a measured one from the Crystallography Open Database"}, "ground_state": {"method": "r²SCAN+rVV10", "program": "dft", "energy_above_hull_meV_per_atom": 100, "magnetic_order": "ferromagnetic", "kind_of_order_is_decided_in_this_method": false}, "notes_on_the_results": {"notes": ["With 2% less and more volume (steps of 0.02 in ln V), and the shape and atoms relaxed, in the same magnetic order, the pressure changes by +0.73 and −0.68 GPa, which is a bulk modulus of 35.2 GPa. Each 1% of volume changes a by 0.47%, b by 0.28% and c by 0.36%, and the angles too.", "The integral of the spin density's size, which is 0.32 μB per atom, changes by −0.10% when squeezed and by +0.11% when stretched, so d ln m/d ln V is 0.05. The net moment doesn't change.", "The remaining notes are on the crystal's structure and ground state.", "Its Eu has a moment of about 6 μB, which marks it as trivalent, or nearly so. The real trivalent ion has no moment in its ground state, since its orbital moment, which is left out here, cancels its spin. r²SCAN+rVV10 also puts its one empty majority-spin 4f level at or just above the Fermi level, which closes any real gap or makes it far too narrow.", "The magnetic order is undecided, since the lowest states are too close to rank with confidence.", "The ground state's Fermi level lies about 0.2 eV below a gap of about 3.7 eV, with 4 holes between them for every 80 atoms. A functional without exact exchange, or a high symmetry, can spread out a carrier that the real crystal traps. r²SCAN puts europium's filled 4f states too high, which often closes a gap, and then makes its magnetic order unreliable. In that functional the crystal's electrons nearly fill whole bands, so the real one may well be a semiconductor.", "r²SCAN+rVV10 can choose the wrong magnetic order in a metal."]}, "run_times": {"this_property": ["r²SCAN+rVV10 relaxation in a fixed cell, 9 runs (80 atoms, 120 k-points, spin-polarised): from 3.8 min (1 step) to 14 min (8 steps) on 16 vCPUs (Intel Xeon), summing to 96 min."]}}